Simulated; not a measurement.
{"formula": "PtAuGa4", "space_group": "P4/mmm", "property": "plasma frequency and Fermi velocity", "method": {"name": "r²SCAN", "program": "The DFT code and BoltzTraP2 26.3.1", "known_error": "In our tests on 28 metals, its plasma frequencies missed the measured ones by 13% in the median and were mostly too high, most of all in the magnets Fe and FeSn, at 1.7 and 2.6 times the measured."}, "notes": ["BoltzTraP2 interpolated the bands from 450 irreducible k-points. The sums over the Fermi surface are at 300 K, without spin–orbit coupling. The plasma frequency is Drude's, unscreened. All electrons are taken to have one mean free path λ, which isn't calculated. Correlations that make electrons heavier are left out."], "values": {"plasma_frequency_eV": 7.47, "rms_fermi_velocity_1e5_m_per_s": 10.6, "resistivity_times_mean_free_path_1e-16_ohm_m2": 9.81, "lowest_plasma_frequency_eV": 7.13, "highest_plasma_frequency_eV": 7.64, "resistivity_times_mean_free_path_along_best_axis_1e-16_ohm_m2": 9.37, "resistivity_times_mean_free_path_along_worst_axis_1e-16_ohm_m2": 10.9}, "structure": {"cell": {"a": 4.229, "c": 6.063}, "sites": [["Pt", "1a", 0, 0, 0], ["Au", "1d", 0.5, 0.5, 0.5], ["Ga", "4i", 0, 0.5, 0.2392]], "relaxed_in": "r²SCAN", "starting_structure": "a calculated one from the Alexandria database"}, "ground_state": {"method": "r²SCAN", "program": "dft", "energy_above_hull_meV_per_atom": 0, "magnetic_order": "none"}, "notes_on_the_results": {"notes": ["The plasma frequency is 7.64 eV in the ab plane and 7.13 along c, with a root mean square of 7.47. On their own k-mesh, these sums have 0.34 states per eV and atom at the Fermi level.", "The resistivity times λ is 9.37 × 10⁻¹⁶ Ω m² in the ab plane and 10.9 along c, with a harmonic mean of 9.81."]}, "run_times": {"this_property": ["r²SCAN single point with band energies, 4 runs (6 atoms, 392 k-points): from 12 s (bands at 75 k-points) to 24 s (bands at 320 k-points) on 4 vCPUs (AMD EPYC), summing to 63 s.", "r²SCAN single point with band energies (6 atoms, 392 k-points, bands at 450 k-points): 13 s on 16 vCPUs (AMD EPYC).", "BoltzTraP2, band interpolation and Boltzmann transport, 3 runs (6 atoms, 5 bands): from 9 s (75 irreducible k-points) to 11 s (450 irreducible k-points) on 4 vCPUs (Intel Xeon), summing to 29 s.", "Together these used 9.6 vCPU-minutes."]}}